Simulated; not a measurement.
{"formula": "Co2TiGa", "space_group": "Fm-3m", "property": "relaxed structure and ground state", "method": {"name": "LAK", "program": "VASP 6.6.1", "in_general": "The crystal is relaxed with density functional theory in VASP, a plane-wave PAW code, using LAK, a meta-GGA functional, with spin. DFT starts from a learned potential's guess (PET-MAD or PET-OMat) where that lies near the starting structure, and from the starting structure too where the guess goes far. A few collinear magnetic orders are tried wherever a moment survives, and the relaxation keeps the starting symmetry unless such an order lowers it. All this is at 0 K, for perfectly ordered crystals, without zero-point energy, spin–orbit coupling, a Hubbard U or long-range dispersion forces. VASP gives the energies, forces and stresses, and our own optimiser moves the atoms and the cell, with the stress corrected for the finite cutoff."}, "values": {"volume_Å3_per_atom": 13.06, "density_g_per_cm3": 7.48, "formation_energy_eV_per_atom": -0.411, "band_gap_eV": 0.0, "magnetic_order": "antiferromagnetic", "net_spin_moment_μB_per_formula_unit": 0.0, "largest_atomic_spin_moment_μB": 1.52}, "structure": {"cell": {"a": 5.935}, "sites": [["Co", "8c", 0.25, 0.25, 0.25], ["Ti", "4a", 0, 0, 0], ["Ga", "4b", 0.5, 0.5, 0.5]], "relaxed_in": "LAK", "starting_structure": "a measured one from the Crystallography Open Database", "before_relaxation": {"space_group": "Fm-3m", "cell": {"a": 5.848}, "sites": [["Co", "8c", 0.25, 0.25, 0.25], ["Ti", "4a", 0, 0, 0], ["Ga", "4b", 0.5, 0.5, 0.5]]}}, "measured": ["Measured at an unlisted temperature: a = 5.848 Å (Ooiwa, Journal of the Physical Society of Japan 54, 1581, 1985; COD 1525031). The relaxed volume is 4.5% larger."], "notes_on_the_results": {"notes": ["Relaxed Co₂TiGa: space group Fm-3m, 4 atoms in the primitive cell, 13.06 Å³ per atom, 7.48 g/cm³", "Neighbours: Co has 4 Ga at 2.57 Å, 4 Ti at 2.57 Å and 6 Co at 2.97 Å. Ti has 8 Co at 2.57 Å and 6 Ga at 2.97 Å. Ga has 8 Co at 2.57 Å and 6 Ti at 2.97 Å.", "Formation energy: −0.411 eV per atom, from ferromagnetic fcc Co (space group Fm-3m; LAK puts this form 66 meV per atom lower than hcp Co), ω-Ti (space group P6/mmm, ferrimagnetic in LAK, unlike the real metal; LAK puts this form 16 meV per atom lower than hcp Ti) and α-Ga (space group Cmce).", "Magnetism: antiferromagnetic, with no net moment. Spins are opposed in 1/3 of the Co–Co pairs at 2.97 Å and in 2/3 at 4.20 Å. The spins form alternating (100) layers, 3.0 Å apart. The moments within atomic spheres, whose radii are about 0.4 of each atom's shortest bond and so grow with it, are Co ±1.52 μB.", "This is the lowest state found from nine collinear starts. On the structure relaxed from parallel spins, rougher runs with fewer k-points give the states these energies in meV per Co, by the share of pairs that are opposed: this order (1/3 of Co–Co at 2.96 Å), −109; half of Co–Co at 2.96 Å, −61; Co opposed to Ti (all of Co–Ti at 2.56 Å and none of Co–Co at 2.96 Å) (1.2 μB on Co and 0.6 μB on Ti), 0. With each relaxed and with the full k-points, this state lies 124 meV per Co below the state that parallel spins led to. Some spins of a parallel start turned over by themselves, so there is no relaxed parallel state to compare with. The list leaves out further states, from +5.1 up.", "This order strains the crystal by up to 2.3%, which is averaged out in the structure above.", "Band gap (LAK): none, so it is a metal. The density of states at the Fermi level, averaged over about 0.1 eV, is 0.26 per eV per atom."]}, "run_times": {"this_calculation": ["VASP, LAK single point, 12 runs (light settings): from 71 s (4 atoms, 432 k-points) to 11 min (8 atoms, 216 k-points, spin-polarised) on 4 vCPUs (AMD EPYC), summing to 61 min.", "VASP, LAK single point (8 atoms, 490 k-points, spin-polarised): 7.1 min on 16 vCPUs (AMD EPYC).", "The learned potential PET-OMat, finite-difference Hessian to precondition DFT's relaxation, 3 runs: from 9 s to 11 s (both of those: 4 atoms) on 4 vCPUs (AMD EPYC), summing to 30 s.", "VASP, LAK relaxation (4 atoms, 432 k-points, spin-polarised, 4 steps): 7.8 min on 4 vCPUs (AMD EPYC).", "VASP, LAK relaxation, 2 runs (spin-polarised): 9.4 min (4 atoms, 13×13×13 k-mesh, 3 steps) and 17 min (8 atoms, 245 k-points, 4 steps) on 16 vCPUs.", "VASP, LAK single point with band energies (8 atoms, 490 k-points, bands at 123 k-points, spin-polarised): 16 min on 16 vCPUs (AMD EPYC).", "Together these used 18 vCPU-hours."]}}